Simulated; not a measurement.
{"formula": "FeSe2", "space_group": "Pnnm", "property": "the volume at which its energy is least, and the bulk modulus", "method": {"name": "AFQMC on the volume, starting from the crystal as relaxed in r²SCAN", "program": "Our DFT code; VASP 6.6.1", "in_general": "Auxiliary-field quantum Monte Carlo (AFQMC), without a constraint, in a supercell of up to 168 electrons, carried to the infinite crystal by Hartree–Fock and the random-phase approximation (RPA). It takes three volumes, without vibrations. For twelve simple crystals its volumes lay 0.9% above the measurements in Goldzak et al. (2022) on average, and r²SCAN's 1.2%. Its bulk moduli missed by 2% (at most 8%), and r²SCAN's by 3%. Our DFT code does the random walk, with harder atomic datasets than a ground state's, at their own cutoff. VASP gives Hartree–Fock and the RPA. Our own scripts choose the supercells, extrapolate in the basis and the k-mesh, and add the parts."}, "notes": ["Our DFT code calculated the energy by auxiliary-field quantum Monte Carlo (AFQMC) at 14.88, 16.45 and 18.18 Å³ per atom, in a supercell of 12 atoms at one k-point, with a basis made from PBEsol's orbitals. VASP carried it to the infinite crystal by the random-phase approximation (RPA) on Hartree–Fock orbitals. The cell's shape changes as it does under a slight pressure in r²SCAN. At each volume, r²SCAN relaxed the atoms."], "structure": {"cell": {"a": 4.783, "b": 5.759, "c": 3.583}, "sites": [["Fe", "2a", 0, 0, 0], ["Se", "4g", 0.2134, 0.3697, 0]], "relaxed_in": "r²SCAN", "starting_structure": "a measured one from the Crystallography Open Database"}, "values": {"volume_by_AFQMC_in_Å³_per_atom": null, "correction_by_AFQMC_to_the_volume_in_%": null, "bulk_modulus_by_AFQMC_in_GPa": null}, "notes_on_the_results": {"notes": ["Volume by AFQMC: no value, since the walk, which has no constraint, lost its mean phase in this supercell, so that its energy may be off by more than its error. The three energies give 16.3 ± 0.3 Å³ per atom and a bulk modulus of 111 ± 33 GPa, which are too unsure to count as values.", "From the smallest volume to the largest, AFQMC's energy changes by 13 meV per atom, and r²SCAN's by −12. Of AFQMC's, Hartree–Fock gives −589, the RPA's correlation 484 and the walk 118. The walks' noise in that change is 18 meV per atom."]}, "run_times": {"this_calculation": ["Our DFT code, PBEsol ground state (6 atoms, 36 k-points): 2 s on 4 vCPUs (AMD EPYC).", "Our DFT code, r²SCAN relaxation in a fixed cell, 6 runs (6 atoms, 400 k-points): from 24 s to 64 s (both of those: 3 steps) on 4 vCPUs, summing to 3.3 min.", "Our DFT code, free-projection AFQMC energy with its PBEsol orbitals, 3 runs (12 atoms, 1 k-point, 80 correlated electrons, 260 orbitals): from 19 min (statistical error of 12.8 meV per atom) to 50 min (statistical error of 12.4 meV per atom) on 32 vCPUs, summing to 1.7 h."]}}